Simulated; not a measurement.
{"formula": "NaInTe2", "space_group": "I4/mcm", "property": "relaxed structure and formation energy", "method": {"name": "r²SCAN+rVV10", "program": "dft", "known_error": "On compounds with a large volume per atom in our tests, it missed measured formation enthalpies by 0.06 eV per atom and volumes by 1.7% on average. Its competing phases and elements may have used one too. Put on one zero, their energies agreed within 0.13 meV per atom in nine of ten, but about one magnetic run in fifty ended in another state."}, "notes": ["A learned potential took the relaxation's first steps, and DFT finished it. No distortion of lower symmetry was looked for, except any that an order of spins or orbitals brings, so the crystal may be unstable against one.", "The values with spin–orbit coupling rest on a further run, with no atom moved. All the others leave it out.", "The hull is built from a list of measured and predicted phases of these elements, in the same method. Most of those were relaxed by a learned potential and then loosely by DFT, which in a few left the potential's cell as it was.", "The formation energy is relative to bcc Na, fcc In and trigonal Te.", "Without spin–orbit coupling, a narrow gap in r²SCAN+rVV10 of a compound of Sb, Te, Hg or Tl can be too wide as well as too narrow."], "caution": "Some of these results are doubtful; see the notes after them.", "values": {"formation_energy_eV_per_atom": -0.729, "energy_above_hull_meV_per_atom": 0, "cohesive_energy_eV_per_atom": 2.93, "band_gap_eV": 0.96, "gap_is_direct": false, "least_direct_gap_eV": 1.11, "density_g_per_cm3": 5.29, "volume_Å3_per_atom": 30.84, "magnetic_order": "none", "formation_energy_with_spin_orbit_eV_per_atom": -0.725, "band_gap_with_spin_orbit_eV": 0.88, "least_direct_gap_with_spin_orbit_eV": 1.11, "dimensions_of_bonding": 3, "is_polar": false, "nearest_neighbours_Å": {"In–Te": 2.82, "Na–Te": 3.52}, "neighbours": {"Na": "8 Te at 3.52 Å", "In": "4 Te at 2.82 Å [InTe₄ tetrahedron, angles 101 to 114°]", "Te": "2 In at 2.82 Å (79° apart) and 4 Na at 3.52 Å"}, "shortest_distances_of_other_pairs_Å": {"Na–Na": 3.6, "In–In": 3.6}, "lowest_mixture_of_other_formulas": [{"formula": "Na5In2Te6", "space_group": "Cmc2_1", "share_of_atoms": 0.65, "formation_energy_eV_per_atom": -0.862, "structure_is_from": "the Materials Project"}, {"formula": "In7Te10", "space_group": "R32", "share_of_atoms": 0.283, "formation_energy_eV_per_atom": -0.424, "structure_is_from": "the Materials Project"}, {"formula": "InTe", "space_group": "R3m", "share_of_atoms": 0.067, "formation_energy_eV_per_atom": -0.439, "structure_is_by_analogy": true}], "energy_above_that_mixture_meV_per_atom": -20}, "measured": ["Measured at an unlisted temperature: a = 8.330 Å and c = 7.270 Å (Zeitschrift für Naturforschung B 27, 1308, 1972; COD 7222839). The relaxed volume is 2.2% smaller. In the measured cell, the relaxed fractional coordinates put every atom within 0.07 Å of its measured place.", "Measured: volume 31.53 Å³/atom (diffraction)."], "structure": {"cell": {"a": 8.279, "c": 7.198}, "sites": [["Na", "4a", 0, 0, 0.25], ["In", "4b", 0, 0.5, 0.25], ["Te", "8h", 0.1855, 0.6855, 0]], "relaxed_in": "r²SCAN+rVV10", "before_relaxation": {"source": "a measured one from the Crystallography Open Database", "space_group": "I4/mcm", "cell": {"a": 8.33, "c": 7.27}, "sites": [["Na", "4a", 0, 0, 0.25], ["In", "4b", 0, 0.5, 0.25], ["Te", "8h", 0.18, 0.68, 0]]}}, "notes_on_the_results": {"notes": ["In a separate calculation of its elastic constants at 0 K, a strain lowered the structure's energy, so it came out mechanically unstable. These values are for it undistorted.", "Only estimates put some other structures of this formula higher, so one may still be lower. They rest partly on a stored DFT result in the DFT code's r²SCAN, shifted by a fit to the scale of the DFT code's r²SCAN+rVV10, and partly on a structure that a learned potential relaxed, and DFT didn't. The nearest are in space groups I-42d and R-3m, and are estimated to lie about 20 and 35 meV per atom higher.", "The relaxed crystal is itself among the listed phases, one from the Materials Project, and the Materials Project or the COD lists a sample in its space group.", "No moments survive from a start with parallel spins.", "The band gap is indirect, from a point near k = (0.19, 0.19, 0) to the zone-boundary point k = (1, 0, 0). The least direct gap lies at the zone-boundary point k = (1, 0, 0). Here k is in the reciprocal axes of the conventional cell."]}, "run_times": {"relaxation_and_ground_state": ["r²SCAN+rVV10 single point, 2 runs (8 atoms): 7 s (32 k-points, spin-polarised) and 7 s (45 k-points) on 4 vCPUs.", "r²SCAN+rVV10 relaxation, 2 runs (8 atoms): 8 s (32 k-points, 6 steps) and 15 s (192 k-points, 4 steps) on 4 vCPUs.", "r²SCAN+rVV10 single point with band energies, 2 runs (8 atoms, 5×5×5 k-mesh): 10 s (bands at 16 k-points) and 15 s (bands at 59 k-points) on 4 vCPUs (Intel Xeon).", "r²SCAN+rVV10+SOC single point with band energies (8 atoms, 45 k-points, bands at 10 k-points): 15 s on 4 vCPUs (Intel Xeon 6975P-C).", "Together these used 5.1 vCPU-minutes."]}}